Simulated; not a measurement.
{"material": "amorphous SiO₂/largely crystalline HfO₂ with an oxide layer of 75% B and 25% La", "family": "dipole layers between amorphous silica and largely crystalline hafnia", "design": {"dopant": "B", "codopant": "La", "share": 25}, "added_cations_1e14_per_cm2": {"B": 5.44, "La": 1.81}, "method": "Learned potentials made this structure. NEP89 quenched the two films, and PET-MAD relaxed them, and then, with every mass set to 25 u, melted the middle of the stack at 5000 K, held it at 3200 K for 4.5 ps, cooled it to 1400 K in 9 ps and then to 100 K, and relaxed it. r²SCAN at 500 eV (PAW, Γ point, dipole correction) then relaxed it for up to 12 steps, towards 0.12 eV/Å. Atoms tagged 0 stayed where the potentials put them, and those tagged 2 moved as one body. The undoped stacks' and crystalline oxides' values were calculated beforehand in the DFT code, with the same PAW files. A threshold shift is the vacuum step of a blank, which is the same stack with a layer of HfO₂, less this stack's.", "check_against_measurements": "This method missed its check: for six elements, differences between mean shifts were 0.32 V off, where 0.25 was allowed and predicting no change gives 0.44. That supports a large change's direction, and not its size. The other quantities are unchecked.", "limits": "There is no silicon channel, gate metal or fixed charge, and the layer was put at the interface by hand. The potentials have no explicit long-range electrostatics. PET-MAD's energies favour large dipoles more than r²SCAN's do, so it probably exaggerates differences between layers. The slab's free faces can set its gap. The melt's height is fixed by an assumed volume for each oxide, which the added thickness mostly repeats.", "note": "This is one small glass. Its step scatters from glass to glass by 0.6 to 1.2 V, depending on the layer, so only the mean of many is a prediction. A state's shares are as the DFT code divides it among the atoms, and another division would give other shares.", "zero_of_the_shifts": "The blank only adds HfO₂ to HfO₂, which should shift nothing, yet its vacuum step lies 0.26 ± 0.05 V from that of the stack with no layer, for an unknown cause. So the zero of these shifts is unsure by about that much, and those from the blank were mostly more negative than the measured ones.", "threshold_shift_of_all_cells_V": {"mean": -0.348, "standard_error": 0.078, "cells": 126, "mean_from_the_stack_with_no_layer": -0.085}, "r2SCAN": {"vacuum_step_hafnia_less_silica_eV": -1.088, "slab_gap_eV": 4.1, "highest_filled_state_shares": {"O": 0.95, "Si": 0.0, "Hf": 0.04, "B": 0.01, "La": 0.01}, "lowest_empty_state_shares": {"O": 0.41, "Si": 0.0, "Hf": 0.59, "B": 0.0, "La": 0.0}, "threshold_shift_V": 0.034, "largest_force_left_eV_per_angstrom": 0.115, "dopants": {"B": {"effective_coordination_number": 2.96, "oxygen_bond_angstrom": 1.369, "share_of_its_oxygens_on_Si": 0.06, "share_of_its_oxygens_on_Hf": 0.76}, "La": {"effective_coordination_number": 5.75, "oxygen_bond_angstrom": 2.441, "share_of_its_oxygens_on_Si": 0.1, "share_of_its_oxygens_on_Hf": 0.7}}, "Si_O_Si_bridges": 46, "oxygens_on_one_Si": 4, "O_O_bonds": 0}, "structure_from_the_learned_potentials": {"cell_angstrom": [10.5, 10.5, 29.0], "elements": "O Si O O O Si Si Si Si O O Si O O Si O O Si O O O Si O O O O O Si Si Si O O O O O Si O Si O Si O O O Si Si O O O Si Si O O Si O Si O O O O O O Si O O Si O O O O O O Si Hf O O Hf O Hf O Hf O O Hf O Hf O O O O O Hf Hf Hf O O Hf O O O Hf O Hf O Hf O O O O Hf Hf Hf Hf O Hf O O O Hf O O O O O Hf O Hf O O O O Hf O O O O Hf O O O O O Hf O O O O O B O O B B O B La B O B O La O O O O", "tags": "00010110100001111010110111100011010001011100000110011110100001100101011122221121112222111111222122112222111122111222211221212211111221112122221111111111111111111111", "positions_angstrom": [[9.705, 2.914, 5.326], [5.353, 4.503, 6.736], [2.316, 9.972, 5.85], [6.088, 3.392, 10.595], [0.91, 6.389, 7.666], [9.921, 7.853, 11.876], [4.449, 10.336, 12.68], [0.956, 6.766, 6.067], [1.112, 6.121, 13.509], [6.154, 0.969, 7.932], [7.594, 1.298, 5.764], [10.492, 2.656, 8.476], [0.578, 3.699, 7.38], [7.198, 8.528, 10.212], [4.674, 2.586, 10.948], [2.062, 7.474, 10.03], [2.123, 10.135, 10.162], [9.18, 1.547, 6.102], [5.292, 10.076, 10.084], [6.654, 5.392, 6.357], [1.287, 3.223, 11.59], [2.216, 8.764, 11.011], [1.204, 1.643, 8.854], [9.026, 9.22, 12.25], [4.057, 7.143, 14.847], [4.602, 1.37, 12.055], [9.395, 3.786, 12.481], [7.882, 5.614, 7.362], [3.874, 9.891, 6.387], [2.011, 6.292, 8.852], [10.142, 6.711, 13.004], [6.668, 6.034, 10.2], [5.508, 2.968, 6.219], [2.045, 5.74, 12.21], [10.183, 0.298, 5.752], [0.75, 9.684, 6.316], [4.953, 0.424, 5.684], [7.799, 7.142, 9.714], [9.308, 1.839, 7.701], [2.265, 4.455, 11.241], [9.981, 10.272, 9.954], [3.74, 3.83, 11.385], [0.666, 5.363, 5.244], [6.073, 1.426, 6.366], [3.725, 6.947, 6.549], [9.153, 5.271, 6.518], [5.13, 4.514, 8.357], [2.003, 4.911, 9.68], [10.203, 2.91, 11.439], [10.303, 4.247, 6.059], [4.221, 5.457, 6.092], [9.846, 3.167, 9.871], [0.91, 0.098, 9.238], [7.652, 0.479, 11.018], [6.337, 4.574, 9.504], [3.804, 10.355, 7.951], [9.976, 1.354, 11.935], [2.442, 7.147, 5.613], [4.506, 8.368, 6.312], [0.769, 9.697, 7.949], [0.193, 8.203, 5.85], [6.578, 9.765, 10.984], [5.963, 9.633, 12.499], [7.91, 7.113, 8.013], [4.909, 0.551, 8.901], [0.867, 8.583, 11.87], [7.689, 4.542, 8.584], [4.258, 1.887, 9.55], [3.37, 6.848, 8.146], [3.424, 9.21, 12.038], [9.242, 7.128, 10.544], [9.2, 0.096, 11.317], [0.873, 6.541, 23.318], [0.864, 2.539, 21.75], [0.872, 5.064, 21.934], [4.37, 1.287, 23.33], [6.084, 4.934, 20.137], [3.193, 0.115, 15.958], [2.622, 5.39, 23.75], [0.759, 0.306, 19.756], [4.24, 10.484, 14.272], [5.998, 6.204, 15.69], [6.12, 3.95, 22.224], [6.122, 0.139, 23.756], [0.869, 1.284, 23.33], [7.868, 10.318, 21.936], [5.851, 9.839, 20.015], [2.298, 6.791, 19.441], [2.476, 1.581, 19.458], [2.728, 8.425, 16.328], [4.158, 5.797, 19.743], [4.276, 0.609, 19.876], [7.871, 6.54, 23.32], [4.367, 7.788, 21.742], [0.87, 10.319, 21.928], [6.06, 9.001, 18.155], [2.619, 2.581, 23.704], [7.866, 2.54, 21.744], [1.173, 9.725, 18.094], [7.82, 5.66, 16.169], [6.123, 7.83, 23.698], [7.87, 1.289, 23.328], [4.372, 10.315, 21.941], [2.62, 3.949, 22.228], [9.814, 9.505, 20.093], [7.952, 2.696, 18.957], [10.107, 1.74, 19.098], [8.521, 7.427, 15.961], [6.12, 9.202, 22.226], [9.62, 9.205, 22.214], [2.988, 3.066, 18.212], [9.836, 3.563, 14.426], [7.476, 7.828, 18.897], [4.371, 6.535, 23.325], [2.614, 7.833, 23.695], [9.613, 2.585, 23.706], [7.866, 7.79, 21.735], [0.784, 5.402, 19.589], [4.624, 7.472, 18.684], [9.622, 5.395, 23.748], [4.37, 5.064, 21.935], [7.642, 5.306, 18.127], [9.621, 7.836, 23.685], [2.776, 8.473, 18.416], [4.367, 2.536, 21.745], [2.619, 9.201, 22.22], [7.167, 1.714, 14.858], [0.907, 4.753, 14.3], [9.714, 3.918, 20.013], [3.157, 1.96, 16.616], [7.858, 6.247, 19.947], [9.622, 0.141, 23.746], [6.121, 5.389, 23.748], [9.739, 6.518, 20.093], [2.721, 9.598, 20.155], [6.336, 3.615, 18.39], [2.616, 0.138, 23.749], [2.625, 4.34, 20.105], [7.87, 5.068, 21.933], [0.873, 7.79, 21.732], [6.118, 2.581, 23.699], [9.619, 3.952, 22.229], [4.124, 10.101, 17.968], [1.737, 7.256, 14.488], [1.46, 0.146, 15.174], [6.441, 3.38, 16.454], [5.594, 8.52, 16.104], [2.838, 7.595, 15.211], [7.488, 10.009, 17.277], [0.234, 6.23, 17.702], [0.135, 0.477, 15.236], [0.259, 4.985, 17.144], [9.703, 10.064, 15.598], [5.233, 7.298, 15.574], [7.444, 9.954, 15.003], [9.245, 2.747, 19.353], [10.292, 1.769, 14.906], [7.1, 2.954, 15.326], [1.192, 4.15, 17.811], [9.506, 8.658, 17.685], [4.938, 2.227, 18.913], [4.344, 4.642, 18.145], [9.772, 4.549, 16.319], [7.855, 4.03, 14.757]]}, "structure_after_r2SCAN": {"cell_angstrom": [10.5, 10.5, 29.0], "elements": "O Si O O O Si Si Si Si O O Si O O Si O O Si O O O Si O O O O O Si Si Si O O O O O Si O Si O Si O O O Si Si O O O Si Si O O Si O Si O O O O O O Si O O Si O O O O O O Si Hf O O Hf O Hf O Hf O O Hf O Hf O O O O O Hf Hf Hf O O Hf O O O Hf O Hf O Hf O O O O Hf Hf Hf Hf O Hf O O O Hf O O O O O Hf O Hf O O O O Hf O O O O Hf O O O O O Hf O O O O O B O O B B O B La B O B O La O O O O", "tags": "00010110100001111010110111100011010001011100000110011110100001100101011122221121112222111111222122112222111122111222211221212211111221112122221111111111111111111111", "positions_angstrom": [[9.705, 2.914, 5.326], [5.353, 4.503, 6.736], [2.316, 9.972, 5.85], [6.041, 3.403, 10.606], [0.91, 6.389, 7.666], [9.84, 7.829, 11.831], [4.326, 10.354, 12.666], [0.956, 6.766, 6.067], [0.831, 5.994, 13.5], [6.154, 0.969, 7.932], [7.594, 1.298, 5.764], [10.492, 2.656, 8.476], [0.578, 3.699, 7.38], [7.117, 8.497, 10.257], [4.618, 2.602, 10.938], [2.05, 7.466, 10.027], [2.034, 10.129, 10.203], [9.18, 1.547, 6.102], [5.242, 10.062, 10.083], [6.654, 5.392, 6.357], [1.196, 3.203, 11.595], [2.148, 8.742, 11.02], [1.204, 1.643, 8.854], [8.964, 9.2, 12.196], [3.635, 7.16, 14.737], [4.516, 1.375, 12.035], [9.206, 3.719, 12.408], [7.882, 5.614, 7.362], [3.874, 9.891, 6.387], [2.011, 6.292, 8.852], [9.922, 6.63, 12.908], [6.642, 6.028, 10.188], [5.508, 2.968, 6.219], [1.881, 5.673, 12.272], [10.183, 0.298, 5.752], [0.75, 9.684, 6.316], [4.953, 0.424, 5.684], [7.755, 7.147, 9.697], [9.308, 1.839, 7.701], [2.174, 4.437, 11.26], [9.904, 10.287, 9.904], [3.661, 3.826, 11.379], [0.666, 5.363, 5.244], [6.073, 1.426, 6.366], [3.725, 6.947, 6.549], [9.153, 5.271, 6.518], [5.13, 4.514, 8.357], [1.956, 4.92, 9.699], [10.121, 2.881, 11.422], [10.303, 4.247, 6.059], [4.221, 5.457, 6.092], [9.812, 3.16, 9.849], [0.861, 0.103, 9.239], [7.58, 0.466, 11.013], [6.329, 4.567, 9.504], [3.804, 10.355, 7.951], [9.932, 1.32, 11.908], [2.442, 7.147, 5.613], [4.506, 8.368, 6.312], [0.769, 9.697, 7.949], [0.193, 8.203, 5.85], [6.507, 9.752, 11.005], [5.856, 9.65, 12.513], [7.91, 7.113, 8.013], [4.909, 0.551, 8.901], [0.805, 8.508, 11.876], [7.689, 4.542, 8.584], [4.25, 1.89, 9.532], [3.37, 6.848, 8.146], [3.36, 9.181, 12.03], [9.216, 7.146, 10.462], [9.134, 0.08, 11.283], [0.335, 6.527, 23.212], [0.327, 2.524, 21.644], [0.335, 5.05, 21.828], [3.833, 1.273, 23.224], [5.559, 4.869, 20.023], [2.835, 0.085, 15.853], [2.085, 5.376, 23.644], [0.238, 0.294, 19.657], [4.021, 10.51, 14.24], [5.524, 6.157, 15.591], [5.582, 3.936, 22.118], [5.585, 0.124, 23.651], [0.331, 1.269, 23.224], [7.331, 10.303, 21.83], [5.335, 9.839, 19.932], [1.792, 6.769, 19.344], [1.964, 1.563, 19.348], [2.326, 8.414, 16.267], [3.653, 5.76, 19.622], [3.763, 0.609, 19.79], [7.333, 6.525, 23.215], [3.83, 7.773, 21.637], [0.333, 10.305, 21.823], [5.581, 8.973, 18.095], [2.082, 2.566, 23.599], [7.328, 2.526, 21.639], [0.657, 9.677, 18.019], [7.344, 5.605, 16.033], [5.586, 7.816, 23.592], [7.332, 1.274, 23.223], [3.834, 10.301, 21.836], [2.083, 3.934, 22.123], [9.276, 9.52, 19.992], [7.425, 2.674, 18.844], [9.609, 1.759, 19.012], [8.023, 7.373, 15.833], [5.583, 9.188, 22.12], [9.082, 9.19, 22.109], [2.482, 3.035, 18.094], [9.447, 3.478, 14.38], [6.941, 7.762, 18.838], [3.834, 6.52, 23.219], [2.077, 7.818, 23.59], [9.075, 2.57, 23.6], [7.329, 7.776, 21.63], [0.284, 5.396, 19.485], [4.123, 7.447, 18.605], [9.084, 5.381, 23.642], [3.832, 5.049, 21.829], [7.122, 5.279, 17.994], [9.083, 7.821, 23.58], [2.285, 8.462, 18.343], [3.83, 2.522, 21.639], [2.082, 9.187, 22.115], [6.795, 1.669, 14.718], [0.561, 4.628, 14.276], [9.153, 3.935, 19.905], [2.69, 1.917, 16.513], [7.359, 6.164, 19.845], [9.084, 0.126, 23.64], [5.583, 5.374, 23.643], [9.23, 6.533, 19.926], [2.202, 9.594, 20.06], [5.825, 3.586, 18.229], [2.078, 0.124, 23.643], [2.107, 4.313, 19.999], [7.332, 5.053, 21.827], [0.335, 7.775, 21.626], [5.58, 2.567, 23.594], [9.081, 3.938, 22.123], [3.641, 10.088, 17.882], [1.312, 7.145, 14.533], [1.109, 0.082, 15.046], [6.013, 3.337, 16.292], [5.163, 8.483, 16.038], [2.427, 7.57, 15.167], [7.048, 9.949, 17.239], [-0.239, 6.22, 17.582], [-0.223, 0.396, 15.182], [-0.216, 4.97, 17.042], [9.35, 9.982, 15.551], [4.798, 7.278, 15.485], [7.083, 9.892, 14.978], [8.717, 2.745, 19.247], [9.916, 1.7, 14.895], [6.698, 2.912, 15.171], [0.705, 4.137, 17.708], [9.029, 8.558, 17.663], [4.427, 2.215, 18.803], [3.831, 4.62, 18.017], [9.308, 4.524, 16.212], [7.446, 3.989, 14.593]]}, "run_times": ["melt and quench of 2 cells with the learned potential PET-MAD, 64 runs (164 atoms): 2,804 to 8,060 s each on 4 vCPUs (AMD EPYC, Intel Xeon).", "r²SCAN relaxation, 128 runs (164 atoms): 140 to 1,223 s each on 16 vCPUs (AMD EPYC, Intel Xeon).", "HSE06 single point, 4 runs (164 atoms): 433 to 554 s each on 16 vCPUs (AMD EPYC)."]}